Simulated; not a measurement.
{"formula": "PbAs2O6", "space_group": "P-31m", "property": "point defect", "of": {"defect": "Mn on As's site"}, "method": {"name": "HSE06 supercell at one k-point, with the atoms held where r²SCAN left them after a search in PBEsol, and corrected for its size", "program": "VASP 6.6.1, with our DFT code for the band gap and the permittivities, and pydefect 0.10.1 for the correction", "known_error": "Twelve levels of V to Ni in five semiconductors, none an oxide or halide, lay 0.2 eV too near the valence band on average and up to 0.75."}, "notes": ["Charges from +2 to −2 were calculated, in a supercell of 72 atoms whose images lie 9.8 Å apart. There, at one mean-value k-point, away from Γ, VASP relaxed 25 defect structures with PBEsol, and then, with r²SCAN, the best at each charge that the defect held. A relaxation stops, often at its first step in the second functional, once it is predicted to gain under 4 meV more in the first or 8 meV in the second, and that gain is counted. One that runs out of steps may have up to 50 meV left. The size correction (after Kumagai and Oba) uses a static permittivity of 15 to 26 by axis.", "Where Mn has a partly filled d or f shell, its levels are less sure, since its structures and spins come from semilocal functionals, and a hybrid too can misplace such a shell.", "Only the nearest neighbours are listed, so longer bonds may be left out.", "In such a compound of Pb, HSE06's gap may be too wide as well as too narrow, and the levels' depths err with it.", "The remaining notes are on the crystal's structure and ground state.", "The gap in r²SCAN is typically 20 to 30% too narrow, by our tests.", "With spin–orbit coupling a gap in r²SCAN is usually too narrow, so it needn't be nearer the real one than the gap without."], "caution": "Some of these results are doubtful; see the notes after them.", "values": {"host_band_gap_eV": 3.86, "stable_charges": [0, -1, -2], "further_charges_may_be_stable": true, "transition_levels": [{"charges": "0/-1", "above_valence_band_eV": null, "below_conduction_band_eV": null}, {"charges": "-1/-2", "above_valence_band_eV": 2.46, "below_conduction_band_eV": 1.4}]}, "structure": {"cell": {"a": 4.889, "c": 5.528}, "sites": [["Pb", "1a", 0, 0, 0], ["As", "2d", "1/3", "2/3", 0.5], ["O", "6k", 0.3841, 0, 0.3127]], "relaxed_in": "r²SCAN", "starting_structure": "a calculated one from the Materials Project"}, "ground_state": {"method": "r²SCAN", "program": "our DFT code", "energy_above_hull_meV_per_atom": 0, "magnetic_order": "none"}, "notes_on_the_results": {"notes": ["VASP then ran HSE06 on five of the defect's structures and on the perfect cell, with the atoms held. Those are the states that were stable in r²SCAN or might become so, with any other spin that lay lowest in PBEsol but that neither of the two could hold, and the hybrid hasn't tested any other charge. The valence-band top is the perfect cell's highest level, moved by r²SCAN's step from its k-point to the true top, and the gap of 3.9 eV is HSE06's by our DFT code. These values leave out spin–orbit coupling, which narrows the ground state's gap by 0.17 eV.", "As the Fermi level rises through the gap, the defect's charge goes from 0 to −1, then −2. (0/−1) isn't settled: at a charge of 0, a further hole may well be held like the one before it, but this method can't show by how much. (−1/−2) lies 2.46 eV above the valence-band top and 1.40 eV below the conduction-band bottom. It isn't known whether the defect can turn positive.", "Counting from the valence-band top, the study from r²SCAN's energies, in the same gap, has (0/−1) at 0.39 eV; (−1/−2) at 3.03 eV.", "At a charge of −1, with three unpaired electrons and 97% of the atoms' spin on one Mn, it has 6 O at 1.89 Å, where As had 6 O at 1.84 Å. At a charge of −2, with four unpaired electrons and 95% of the atoms' spin on one Mn, it has 6 O at 1.90 to 2.11 Å, where As had 6 O at 1.84 Å.", "In HSE06 some of the charge is in a band at a charge of +2, so that state is left out.", "These further numbers aren't settled. By HSE06's own states, at +2, +1, 0, −1 and −2, (0/−1) lies 0.18 eV inside the valence band."]}, "run_times": {"this_property": ["Our DFT code, r²SCAN single point (9 atoms, 81 k-points): 6 s on 4 vCPUs (Intel Xeon).", "Our DFT code, HSE06 single point with band energies (9 atoms, 4×4×4 k-mesh, bands at 1 k-point): 9 s on 16 vCPUs (Intel Xeon).", "Our DFT code, r²SCAN single point with band energies (9 atoms, 6×6×6 k-mesh, bands at 4 k-points): 6 s on 4 vCPUs (Intel Xeon).", "Our DFT code, r²SCAN DFPT Γ-point phonons, permittivity and Born charges with their ground state (9 atoms, 81 k-points, further k-points of its own for the field's response): 8 s on 16 vCPUs (AMD EPYC).", "pydefect, finite-size charge corrections, 29 runs: 2 to 4 s each on 4 vCPUs, summing to 86 s.", "Its runs, timed or not, include those on the perfect crystal, and the semilocal search for the defect's structures."]}}